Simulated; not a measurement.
{"title": "A matched pair for the selective deposition of Y₂O₃: Y(MeCp)₃, with no inhibitor, on TiN(100) and on SiO₂", "precursor": "Y(MeCp)₃ [tris(methylcyclopentadienyl)yttrium]", "series": ["Selective deposition: each precursor, with no inhibitor, on two surfaces. The first is bare TiN(100), and the second is amorphous SiO₂ with 4.1 OH per nm²"], "method": "Plane-wave PAW DFT, on periodic slabs. Learned potentials quenched any glass and proposed the poses and paths, and r²SCAN+rVV10 refined the lowest, so it gives the structures, bond lengths and charges. The other functionals' energies are single points on those structures, with hybrids only where the slab has a gap. A lower pose or path may exist, and only a few sorts of first reaction were searched.", "known_errors": "Such calculations failed our test of whether they predict a measured selectivity. A kinetic rule, which we fixed beforehand, turned their energies into a call of growth on one surface, on the other, or with no selectivity. It was right for 22 of 50 published cases (44%), where always saying “no selectivity” is right for 25. Of the 25 selective cases it got 6 and had 3 backwards, and it called 9 of the other 25 selective. Where all the functionals agreed it was right for 19 of 38. On 24 further cases it got 11, as does that same guess. This tests the slabs, the energies and that rule together, and says nothing of any one energy's accuracy. The simpler comparisons of rates that are given here weren't tested themselves, and neither they nor the methods' agreement should be read as a forecast of whether or where a film grows. Each surface is one small, ideal patch, which is taken to stay as it is. A rate is that of the most reactive site that was found, however scarce, so a face with few such sites can seem as reactive as one with many. Steps, grain boundaries, dirt, later reactions, the precursor's decomposition in the gas and the growth of nuclei are left out, so a ratio of first steps' rates isn't a film's selectivity. This method's transition states missed our check against measurements: r²SCAN+rVV10 put 18 of 19, mostly of small molecules on silicon and metals, lower against the gas than experiments do, and was off by 0.38 eV on average (76% of their mean size, or 3.7 decades in a rate at 250 °C), and rev-vdW-DF2 by 0.30 eV (59%). A second check judged r²SCAN+rVV10's mean errors by pass marks that we fixed beforehand. Its measurements are mostly of small molecules, and its desorptions mostly of weakly bound ones, near 200 K. The 55 free-energy barriers to desorption from metals were 22% off, mostly too high, which passes, but is no better than guessing one value for all (rev-vdW-DF2 was 30% off, mostly too low, and misses). Without Au and Ag r²SCAN+rVV10's error is 32%, which would miss. The 31 on bare oxides and graphite were 18% off, which passes (rev-vdW-DF2 was 29% off, and misses). The 20 prefactors of desorption were 1.5 decades off, mostly too high, which only just passes, but is no better than guessing one value for all. The 16 free-energy barriers to a first reaction on metals were 26% off, mostly too low, which misses (rev-vdW-DF2 was 26% off, mostly too low, and misses). The 14 free-energy barriers to a layer's decomposition on metals were 51% off, mostly too high, which misses, and is no better than guessing one value for all (rev-vdW-DF2 was 50% off, and misses). The worst was four times too high, in a perfect layer that left its fragments no free site, and 3 more layers gave no value. The 10 chances that a precursor reacts at a collision were 4.2 decades off, too high in 8, which misses, and is no better than guessing one value for all (rev-vdW-DF2 was 4.0 decades off, too high in 8, and misses). About half of those references are our estimates from the dose that saturates a face, whereas the calculation is for its best site. The 12 chances that H₂ or CH₄ reacts at a collision with a metal were 1.6 decades off, too high in 12, which passes (rev-vdW-DF2 was 1.0 decades off, too high in 10, and passes). The 43 full layers' densities were 27% off, which misses. On metals the outcome was right for 42 of 43 molecules that react on heating, and 18 of 27 that leave whole, which misses. Another 5 of its slowest cases hadn't ended. No rate was checked for a precursor of Mo, Ru or Hf, on a native oxide, or for any precursor on a layer. The SiO₂ slab isn't in its lowest form. The values here count from the slab as it was prepared, unless they say otherwise.", "definitions": "Energies are electronic ones, in eV, with no zero-point term. A binding energy, a top and a reaction energy count from the surface and the molecule apart, and are negative where they lie lower. A reaction's top is its highest saddle, or what stands in for one, and its products may lie higher still. Its barrier is that top above the whole molecule's bound state, as it's given. No barrier was searched between that state and the gas or a path's start, so the desorption barrier is taken as the binding's size. A reaction's values are those of the site where its path was followed, and its product may lie lower at another. A table of the fastest reaction's rates takes each method's own fastest at each temperature. A star marks what is bound to the surface, and ·H a molecule or ligand that has taken up a hydrogen.", "rates": {"about": "Rates are by transition-state theory, from each named method's energies on r²SCAN+rVV10's structures, with a value for each temperature. The spread is the range of the methods' logarithms. rev-vdW-DF2 and optB88-vdW are close kin, so their agreement shows little. Gases are ideal, with their translation, rigid rotation, symmetry number and spin. Calculated vibrations are r²SCAN+rVV10's harmonic ones, of the whole molecule and of the surface's light atoms that it engages. A small imaginary one counts as real, and any under 50 cm⁻¹ is raised to that. Estimated vibrations come from a rule of ours, which turns a gas's rigid motions into soft vibrations and is fitted to calculated ones, so their prefactors are only typical ones. On 919 calculated states, most of them outside that fit, it misses the free energy's thermal part by 12% on average (about 13-fold in a rate at 280 °C), and by far more with bulky ligands, so it's shifted to match a like calculated state where there is one. Every site is taken to cover 0.2 nm², to match the calculated one, to ignore its neighbours and to trap each molecule that strikes it while it's empty. Desorption follows from that by detailed balance. “At once” marks a constant over kT/h, about 10¹³ s⁻¹, where this theory fails and no spread is given. A reaction's rate is how fast an unreacted site is converted for good, if that were its only reaction. A product can fall back until its by-product leaves, or until a further step uses it up, which is assumed to take a second. Only the time that a site spends unreacted is counted, so a rate can exceed that step's. An H atom that splits off an arriving molecule on a metal is assumed not to return. The rate includes the wait for a molecule, so it can't exceed the collisions, and methods that all reach that limit may still differ on the barrier. Tunnelling, other conformers and a weakly bound molecule's free gliding are left out, so the spread isn't the whole error. These are single steps on an ideal face, and not rates of growth.", "celsius": [150, 250, 350], "pressures_Pa": {"precursor": 10}}, "surfaces": {"TiN(100)": {"is": "bare TiN(100)", "work_function_eV": {"r²SCAN+rVV10": 2.79}}, "SiO₂": {"is": "amorphous SiO₂ with 4.1 OH per nm²", "note": "This is one patch of 1.5 nm² of one glass, whose sites differ from each other and from other patches'. It has strained small rings, and hollows about 5 Å deep.", "slab's_band_edges_from_the_vacuum_eV": {"r²SCAN+rVV10": {"highest_filled": -8.15, "lowest_empty": -1.93}, "HSE06-D3(BJ)": {"highest_filled": -9.09, "lowest_empty": -1.75}}}}, "precursor_on_the_clean_surfaces": {"TiN(100)": {"cell": "1.16 nm², 104 atoms before the gas, 3×3 k-points and 510 eV", "whole_molecule": {"held_by": "no bond or hydrogen bond, going by distances", "shortest_distances_Å": {"its C to the face's Ti": 2.69}, "its_most_stretched_bond": "Y–C, by 3%", "bader_charge_of_the_bound_molecule_e": -0.08, "binding_energy_eV": {"r²SCAN+rVV10": -1.13, "rev-vdW-DF2": -0.92, "optB88-vdW": -1.16, "spread": "0.24 eV (21%)"}, "vibrations": "calculated", "desorption": {"log10_prefactor_per_second_at_250_C": 18.0, "log10_rate_constant_per_second": {"r²SCAN+rVV10": [5.5, 7.9, 9.5], "rev-vdW-DF2": [8.0, 10.0, 11.2], "optB88-vdW": [5.1, 7.6, 9.2], "spread": [2.9, 2.4, 2.0]}}}, "fastest_reaction_by_r²SCAN+rVV10_at_250_C": {"equation": "Y(MeCp)₃ → C₁₈H₂₀Y* + H*, by C–H scission, on the face's metal atoms", "doubts": ["Some of these results are doubtful; see the notes after them."], "sort": "scission of one of its C–H bonds on the face's metal atoms", "lengths_at_its_top_Å": {"C–H, parting": 1.46}, "bader_charge_of_the_gas's_atoms_at_its_end_e": -1.18, "barrier_eV": {"r²SCAN+rVV10": 1.07, "rev-vdW-DF2": 1.17, "optB88-vdW": 1.11, "spread": "0.10 eV (9%)"}, "top_eV": {"r²SCAN+rVV10": -0.07, "rev-vdW-DF2": 0.25, "optB88-vdW": -0.06, "spread": "0.32 eV"}, "reaction_energy_eV": {"r²SCAN+rVV10": -1.3, "rev-vdW-DF2": -0.81, "optB88-vdW": -1.23, "spread": "0.49 eV (38%)"}, "vibrations": "calculated", "log10_prefactor_per_second_at_250_C": 13.1, "notes_on_the_results": {"doubts": ["By r²SCAN+rVV10 at 250 °C its H could return within a second, so its rate holds only if that H is carried off."]}}, "log10_rate_of_the_fastest_reaction_per_site_per_second": {"r²SCAN+rVV10": [1.4, 0.6, 0.4], "rev-vdW-DF2": [-2.8, -2.4, -2.2], "optB88-vdW": [0.9, 0.6, 0.3], "spread": [4.2, 3.0, 2.6]}, "other_reactions": [{"equation": "Y(MeCp)₃ → Y(MeCp)₂* + MeCp*", "doubts": ["Some of these results are doubtful; see the notes after them."], "r²SCAN+rVV10": {"top_eV": -0.62, "reaction_energy_eV": -1.44}, "notes_on_the_results": {"doubts": ["At 250 °C its product mostly falls back.", "One of its bonds parts where no saddle was located, so its saddle is that of another stage.", "On its path the molecule comes near its periodic image, so the values include that contact."]}}, {"equation": "Y(MeCp)₃ → C₁₈H₂₀Y* + H*, by C–H scission, with the H going to the face's N", "r²SCAN+rVV10": {"top_eV": -0.03, "reaction_energy_eV": -0.34}, "notes_on_the_results": {"doubts": ["At 250 °C its product mostly falls back."]}}]}, "SiO₂": {"cell": "1.45 nm², 101 atoms before the gas, 1×1 k-points and 540 eV", "whole_molecule": {"held_by": "1 bond between its Y and the face's O", "shortest_distances_Å": {"its Y to the face's O": 2.7}, "its_most_stretched_bond": "Y–C, by 6%", "bader_charge_of_the_bound_molecule_e": 0.05, "binding_energy_eV": {"r²SCAN+rVV10": -1.41, "rev-vdW-DF2": -1.25, "optB88-vdW": -1.73, "HSE06-D3(BJ)": -1.43, "ωB97M-V": -1.54, "spread": "0.48 eV (34%)"}, "vibrations": "calculated", "desorption": {"log10_prefactor_per_second_at_250_C": 19.5, "log10_rate_constant_per_second": {"r²SCAN+rVV10": [4.1, 7.1, 9.1], "rev-vdW-DF2": [6.0, 8.6, 10.3], "optB88-vdW": [0.2, 3.9, 6.4], "HSE06-D3(BJ)": [3.9, 6.9, 8.9], "ωB97M-V": [2.6, 5.8, 8.0], "spread": [5.8, 4.7, 3.9]}}}, "fastest_reaction_by_r²SCAN+rVV10_at_250_C": {"equation": "O–H* + Y(MeCp)₃ → O–Y(MeCp)₂* + MeCpH", "sort": "exchange of its MeCp with the face's O–H", "lengths_at_its_top_Å": {"O–H, parting": 1.23, "H–C, forming": 1.4, "Y–O, forming": 2.34}, "barrier_eV": {"r²SCAN+rVV10": 0.54, "rev-vdW-DF2": 0.51, "optB88-vdW": 0.61, "HSE06-D3(BJ)": 0.57, "ωB97M-V": 0.81, "spread": "0.30 eV (56%)"}, "top_eV": {"r²SCAN+rVV10": -0.87, "rev-vdW-DF2": -0.75, "optB88-vdW": -1.13, "HSE06-D3(BJ)": -0.86, "ωB97M-V": -0.73, "spread": "0.40 eV (46%)"}, "reaction_energy_with_the_by_product_in_the_gas_eV": {"r²SCAN+rVV10": -0.75, "rev-vdW-DF2": -0.77, "optB88-vdW": -1.02, "HSE06-D3(BJ)": -0.91, "ωB97M-V": -0.79, "spread": "0.27 eV (36%)"}, "the_same_with_the_product_settled_to_a_lower_form_which_the_rates_do_not_use_eV": {"r²SCAN+rVV10": -1.3, "rev-vdW-DF2": -1.3, "optB88-vdW": -1.59, "HSE06-D3(BJ)": -1.4, "ωB97M-V": -1.37, "spread": "0.29 eV (22%)"}, "desorption_barrier_of_the_by_product_eV": {"r²SCAN+rVV10": 0.94, "rev-vdW-DF2": 0.83, "optB88-vdW": 1.04, "HSE06-D3(BJ)": 0.88, "ωB97M-V": 0.96, "spread": "0.21 eV (22%)"}, "vibrations": "calculated", "log10_prefactor_per_second_at_250_C": 12.8}, "log10_rate_of_the_fastest_reaction_per_site_per_second": {"r²SCAN+rVV10": [4.2, 4.1, 3.9], "rev-vdW-DF2": [4.1, 4.0, 3.4], "optB88-vdW": [4.2, 4.1, 4.1], "HSE06-D3(BJ)": [4.2, 4.1, 3.9], "ωB97M-V": [4.1, 4.0, 3.3], "spread": [0.1, 0.1, 0.8]}}}, "comparison": {"about": "These are calculated steps on ideal slabs, and no forecast of whether or where a film grows, even where the methods agree. A rule that we built on such steps called 22 of 50 published cases of selective deposition rightly (44%), where always saying “no selectivity” gets 25. What follows comes from the same states as the rates above. The precursor's uptake is how often an empty site gains it for at least a second. Where the bound molecule stays that long, every collision is assumed to count, less any that a calculated saddle before that state turns back. Otherwise it's the collisions times the chance of its likeliest reaction that leaves its central atom there. It has a range where a product can fall back or carry that atom off, or where the whole molecule, if it ignored its neighbours, would fill most sites but leaves within a second, as the further step that uses that state up takes a second or no time. Where r²SCAN+rVV10 has a by-product leave within that second, its calculated exit is the further step, and gives no range.", "log10_of_the_precursor's_uptake_on_TiN(100)_over_that_on_SiO₂": {"r²SCAN+rVV10": ["-2.7 to -0.1", "-3.5 to -0.9", "-3.5 to -1.6"], "rev-vdW-DF2": ["-6.9 to -2.6", "-6.5 to -3.2", "-5.6 to -3.1"], "optB88-vdW": ["-3.2 to 0.0", "-3.5 to -0.4", "-3.7 to -1.1"], "spread": [4.2, 3.0, 2.1]}, "at_250_C": "By r²SCAN+rVV10, on TiN(100) the precursor is taken up by reacting (Y(MeCp)₃ → C₁₈H₂₀Y* + H*, by C–H scission, on the face's metal atoms), at about 10^1 s⁻¹, or at about 10^3 s⁻¹ if the product of another path (Y(MeCp)₃ → Y(MeCp)₂* + MeCp*), which can fall back, is used up at once. On TiN(100) that holds only if the H that it loses doesn't return. On SiO₂ the precursor is taken up by reacting (O–H* + Y(MeCp)₃ → O–Y(MeCp)₂* + MeCpH), at about 10^4 s⁻¹. Its calculated uptake is left undecided between the two by r²SCAN+rVV10 and optB88-vdW, but at least tenfold faster on SiO₂ by rev-vdW-DF2. It's over 1 s⁻¹ on both by r²SCAN+rVV10 and optB88-vdW."}, "run_times": {"about": "Measured hours of all the calculations that this pair draws on, most of which other records share. A card is a GPU.", "programs": ["dft", "dft", "PET-MAD-S 1.6.0", "simple-dftd3 1.7"], "r²SCAN+rVV10": {"core_hours": 1384.16}, "rev-vdW-DF2": {"core_hours": 43.5}, "optB88-vdW": {"core_hours": 75.61}, "HSE06-D3(BJ)": {"core_hours": 7.64}, "ωB97M-V": {"core_hours": 36.21, "card_hours": 0.01}, "searches, and other runs": {"core_hours": 205.46, "card_hours": 0.05}}}